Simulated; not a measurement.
{"formula": "Ba3Dy2P4S16", "space_group": "Pbcn", "property": "relaxed structure and ground state", "method": {"name": "r²SCAN+D4", "program": "our DFT code", "in_general": "The crystal is relaxed with density functional theory in our DFT code, a plane-wave PAW code, using r²SCAN+D4, with spin. That is r²SCAN, a meta-GGA functional, with the D4 correction for dispersion forces. DFT starts from a learned potential's guess (PET-MAD or PET-OMat) where that lies near the starting structure, and from the starting structure too where the guess goes far. A few collinear magnetic orders are tried wherever a moment survives, and the relaxation keeps the starting symmetry unless such an order lowers it. All this is at 0 K, for perfectly ordered crystals, without zero-point energy, spin–orbit coupling or a Hubbard U. D4 adds an attraction between pairs of atoms, whose strength goes by their elements, their numbers of neighbours and their estimated charges, and a term for triples. For many elements the pairs' strength can change abruptly with the number of neighbours, which put steps of up to 40 meV per atom in the energies of their measured crystals as we scaled the cells. Such steps turned up with Be, Na, Mg, K, Ca, Cr, Mn, Fe, Co, Ni, Rb, Sr, Tc, Ru, Pd, In, Sn, Cs, Ba, Eu, Re, Os, Tl and Pb, though seldom with some of them. Smaller ones, of up to about 7 meV per atom, also turned up with some of the other elements, most often Mo and W.", "caveats": ["Holding 4f in the core leaves false steps in formation energy. Beyond La's own error against measurement, our sesquioxides in plain r²SCAN are bound too weakly by 0.4 eV for each Pr, 0.25 for Nd and 0.1 for Sm, and too strongly by up to 0.1 for Tb to Er and 0.2 for Tm.", "The steps are smaller in alloys. The energy above competing phases mostly cancels these steps. A frozen 4f shell overstates the lanthanides' contraction. In our r²SCAN tests against measured cells, insulators' volumes were typically 2% too large with Pr or Nd and 1 to 2% too small with Dy to Tm, against 0.5% too large with Y, La or Lu.", "Our PAW files hold the 4f electrons of Dy in the core, as those of a trivalent ion, so its 4f moments and levels are left out unless a method treats that shell by name."]}, "notes": ["Dy is calculated as trivalent, with its 4f electrons held in the core, so their moment and levels are left out. Its PAW file is pslibrary's, regenerated by Quantum ESPRESSO 7.5's atomic code with an added f projector that was set by agreement with VASP.", "Holding 4f in the core leaves false steps in formation energy. Beyond La's own error against measurement, our sesquioxides in plain r²SCAN are bound too weakly by 0.4 eV for each Pr, 0.25 for Nd and 0.1 for Sm, and too strongly by up to 0.1 for Tb to Er and 0.2 for Tm. Gd's and Lu's, with 4f in the valence, are 0.15 and 0.2 too weak on that scale. The steps are smaller in alloys. The energy above competing phases mostly cancels these steps. A frozen 4f shell overstates the lanthanides' contraction. In our r²SCAN tests against measured cells, insulators' volumes were typically 2% too large with Pr or Nd and 1 to 2% too small with Dy to Tm, against 0.5% too large with Y, La or Lu.", "The dispersion term of r²SCAN+D4 can change abruptly with an atom's number of neighbours. As we scaled measured crystals' cells, this put steps of up to 10 meV per atom in the energies of some with Ba. We didn't check this crystal or its elements' references for such a step. One could make its cell and energy wrong."], "structure": {"cell": {"a": 19.138, "b": 10.268, "c": 12.621}, "sites": [["Ba", "4c", 0, 0.1182, 0.25], ["Ba", "8d", 0.2276, 0.2122, 0.6111], ["Dy", "8d", 0.0736, 0.3716, 0.8876], ["P", "8d", 0.1028, 0.4954, 0.1398], ["P", "8d", 0.1309, 0.0608, 0.9523], ["S", "8d", 0.0162, 0.3875, 0.0994], ["S", "8d", 0.0316, 0.1188, 0.9152], ["S", "8d", 0.0688, 0.3191, 0.6694], ["S", "8d", 0.1465, 0.0683, 0.114], ["S", "8d", 0.1498, 0.1184, 0.3951], ["S", "8d", 0.1524, 0.4337, 0.27], ["S", "8d", 0.1682, 0.4948, 0.514], ["S", "8d", 0.1922, 0.2069, 0.8868]], "relaxed_in": "r²SCAN+D4", "starting_structure": "a measured one from the Crystallography Open Database", "before_relaxation": {"space_group": "Pbcn", "cell": {"a": 19.112, "b": 10.265, "c": 12.602}, "sites": [["Ba", "4c", 0, 0.1194, 0.25], ["Ba", "8d", 0.2277, 0.2107, 0.6114], ["Dy", "8d", 0.0734, 0.3718, 0.887], ["P", "8d", 0.1025, 0.495, 0.1398], ["P", "8d", 0.1312, 0.0615, 0.9513], ["S", "8d", 0.0157, 0.3867, 0.0996], ["S", "8d", 0.0315, 0.1185, 0.9146], ["S", "8d", 0.0692, 0.3189, 0.6683], ["S", "8d", 0.1469, 0.0691, 0.1131], ["S", "8d", 0.1502, 0.1175, 0.3944], ["S", "8d", 0.1525, 0.433, 0.2695], ["S", "8d", 0.1681, 0.4938, 0.514], ["S", "8d", 0.1925, 0.207, 0.8854]]}}, "values": {"volume_Å3_per_atom": 24.8, "density_g_per_cm3": 3.68, "formation_energy_eV_per_atom": -1.398, "band_gap_eV": 2.72, "least_direct_gap_eV": 2.73, "magnetic_order_without_4f_moments": "none"}, "measured": ["The calculation began from the structure of COD 4000670 (Klawitter et al., Chemistry of Materials, 2005, doi:10.1021/cm051860n)."], "notes_on_the_results": {"notes": ["Relaxed Ba₃Dy₂P₄S₁₆: space group Pbcn, 100 atoms in the primitive cell, 24.80 Å³ per atom, 3.68 g/cm³", "Neighbours: Ba1 has 8 S at 3.26 to 3.40 Å [distorted BaS₈ cube]. Ba2 has 9 S at 3.23 to 3.55 Å. Dy has 8 S at 2.74 to 3.02 Å. P1 and P2 have 4 S at 2.00 to 2.08 Å. S1 and S3 have 1 P at 2.05 to 2.06 Å, 2 Dy at 2.81 to 3.02 Å and 1 Ba at 3.31 to 3.37 Å. S2 and S6 have 1 P at 2.00 to 2.05 Å, 1 Dy at 2.74 to 2.91 Å and 1 Ba at 3.26 to 3.40 Å. S4 has 1 P at 2.06 Å and 3 Ba (1 at 3.27, 1 at 3.30 and 1 at 3.33 Å). S5 has 1 P at 2.01 Å and 2 Ba at 3.25 and 3.40 Å. S7 and S8 have 1 P at 2.02 to 2.08 Å, 1 Dy at 2.78 to 2.83 Å and 2 Ba at 3.23 to 3.55 Å. The shortest Ba–P distance is 3.85 Å.", "Formation energy: −1.398 eV per atom, from bcc Ba (space group Im-3m), hcp Dy (space group P6_3/mmc, with weak ferromagnetic 5d moments in r²SCAN+D4), black P (space group Cmce; measured enthalpies usually start from red P or else from white P, which lies higher) and orthorhombic S₈ (space group Fddd).", "Magnetism: no moments survive from a start with parallel spins. Dy's 4f moment is left out, since its 4f electrons are held in the core.", "Band gap (r²SCAN+D4): 2.72 eV, indirect, from Γ to a point near k = (0.03, 0.27, 0.26). At their nearest, the two edges' k-points lie 0.21 Å⁻¹ apart. The least direct gap is 2.73 eV, at a point near k = (0, 0, 0.17). Here k is in the reciprocal axes of the conventional cell."]}, "run_times": {"this_calculation": ["The learned potential PET-OMat, first guess at the structure, which DFT may not use (100 atoms): 16 s on 4 vCPUs (AMD EPYC).", "Our DFT code, r²SCAN+D4 single point, 2 runs (100 atoms): 53 s (18 k-points) and 2.8 min (4 k-points, spin-polarised) on 16 vCPUs (Intel Xeon).", "Our DFT code, r²SCAN+D4 relaxation (100 atoms, 4 k-points, 6 steps): 59 s on 16 vCPUs (Intel Xeon).", "Our DFT code, r²SCAN+D4 single point with band energies, 3 runs (100 atoms, 4 k-points): from 59 s (bands at 20 k-points) to 6.0 min (bands at 36 k-points) on 16 vCPUs, summing to 8.4 min.", "Together these used 3.5 vCPU-hours."]}}